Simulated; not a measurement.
{"formula": "CuCo2(AsO4)2", "space_group": "P-1", "property": "phonon spectrum", "method": {"name": "harmonic phonons by finite displacements in r²SCAN+U", "program": "The DFT code for the forces and phonopy 4.13 for the interpolation, with our own scripts for the force constants and sums", "known_error": "In our tests of r²SCAN on magnetic insulators, mostly with a U, the highest optical frequency at Γ, without any longitudinal shift, was typically 1% from the measured one and at worst 35% (17 crystals), and the entropy, which lacks the spins' part, up to 22% too low (4)."}, "notes": ["The force constants are from frozen waves at 8 distinct wavevectors, on a superlattice that is at least 10 Å across.", "The LO–TO splitting is from Born charges and ε∞ found by perturbation theory with PBEsol+U, on the crystal as relaxed in PBEsol+U, with a U of 3.32 eV on Co and 7 eV on Cu, so the longitudinal modes and the highest frequency are less sure than the rest.", "The optical frequencies at Γ are without the shift of the longitudinal modes.", "The sums over the modes are given whether or not the crystal survives to each temperature, and leave out anharmonicity, thermal expansion and the spins' part.", "An instability between the calculated wavevectors could be missed, as could a weak one to a uniform strain.", "The Debye temperature is that of a Debye spectrum with the same mean frequency, and can lie far from the usual one, which rests on the sound waves.", "The dispersion's lines are in the reciprocal axes of the conventional cell, and run from Γ up to the wave that doubles the primitive cell. A point with * is interpolated, which is least sure for the lowest branches, and can make a real mode imaginary. At ζ = 0 the longitudinal modes have their shift for that direction.", "Wavevectors q are in the reciprocal axes of the conventional cell.", "The remaining notes are on the crystal's structure and ground state.", "r²SCAN+U can choose the wrong magnetic order, or give one to a crystal that really has none."], "caution": "The crystal's structure or ground state is in some doubt; see the notes after the results.", "values": {"has_imaginary_modes": false, "highest_frequency_cm-1": 904, "optical_frequencies_at_gamma_cm-1": [102, 112, 124, 159, 160, 168, 184, 186, 199, 213, 233, 241, 248, 249, 280, 281, 314, 336, 341, 376, 409, 411, 450, 475, 503, 509, 521, 560, 755, 756, 769, 787, 802, 829, 855, 863], "highest_longitudinal_frequency_at_gamma_cm-1": 897, "frequencies_at_zone_boundary_cm-1": {"q = (0, 0, 1/2)": [46, 69, 83, 96, 105, 126, 152, 170, 176, 186, 193, 200, 215, 218, 236, 237, 244, 287, 295, 329, 333, 337, 367, 416, 423, 451, 461, 521, 523, 526, 572, 755, 756, 784, 812, 814, 830, 860, 875], "q = (1/2, 1/2, 0)": [66, 85, 105, 110, 132, 134, 141, 148, 162, 176, 192, 197, 206, 207, 229, 256, 264, 272, 290, 297, 335, 338, 363, 415, 423, 462, 474, 514, 520, 542, 562, 762, 774, 782, 782, 821, 839, 856, 868], "q = (1/2, 0, 1/2)": [70, 96, 109, 114, 121, 136, 145, 160, 168, 176, 185, 190, 193, 210, 212, 249, 251, 293, 308, 321, 321, 333, 360, 406, 420, 439, 495, 506, 528, 558, 562, 763, 770, 776, 795, 812, 833, 876, 876], "q = (0, 1/2, 1/2)": [78, 100, 106, 114, 122, 146, 154, 161, 168, 170, 181, 205, 212, 215, 222, 222, 266, 295, 305, 319, 337, 342, 350, 414, 426, 457, 458, 505, 507, 542, 573, 752, 760, 777, 783, 795, 844, 869, 895], "q = (0, 1/2, 0)": [79, 90, 90, 115, 118, 132, 144, 152, 161, 173, 180, 199, 202, 224, 240, 244, 260, 304, 307, 317, 328, 332, 353, 417, 427, 448, 472, 497, 530, 531, 576, 751, 761, 772, 788, 801, 842, 852, 904], "q = (1/2, 0, 0)": [79, 85, 92, 103, 117, 129, 140, 166, 176, 176, 183, 186, 206, 220, 223, 229, 263, 282, 304, 319, 325, 345, 353, 403, 430, 457, 474, 510, 534, 550, 557, 761, 764, 785, 792, 811, 833, 875, 875], "q = (1/2, 1/2, 1/2)": [79, 106, 107, 114, 117, 144, 146, 157, 161, 173, 193, 194, 208, 213, 222, 236, 263, 276, 305, 305, 325, 330, 365, 398, 442, 465, 471, 502, 521, 540, 567, 758, 777, 779, 795, 810, 844, 861, 867]}, "dispersion_cm-1": {"(ζ, 0, 0)": {"ζ = 0": [0, 0, 0, 102, 112, 124, 159, 160, 169, 184, 188, 199, 213, 233, 243, 249, 266, 280, 281, 316, 336, 341, 376, 409, 434, 450, 500, 505, 509, 521, 568, 755, 767, 787, 791, 807, 829, 863, 886], "ζ = 1/4*": [48, 55, 94, 106, 119, 129, 135, 145, 175, 183, 187, 201, 210, 216, 230, 247, 259, 284, 298, 320, 325, 348, 361, 411, 422, 457, 488, 502, 529, 532, 565, 758, 766, 786, 793, 806, 835, 864, 884], "ζ = 1/2": [79, 85, 92, 103, 117, 129, 140, 166, 176, 176, 183, 186, 206, 220, 223, 229, 263, 282, 304, 319, 325, 345, 353, 403, 430, 457, 474, 510, 534, 550, 557, 761, 764, 785, 792, 811, 833, 875, 875]}, "(0, ζ, 0)": {"ζ = 0": [0, 0, 0, 102, 112, 124, 159, 160, 169, 184, 187, 205, 213, 234, 244, 249, 257, 280, 286, 314, 337, 341, 376, 409, 416, 450, 477, 509, 521, 546, 569, 755, 756, 770, 787, 810, 829, 863, 892], "ζ = 1/4*": [41, 51, 85, 104, 122, 132, 140, 155, 174, 176, 185, 200, 211, 228, 238, 246, 258, 292, 298, 311, 335, 340, 364, 415, 418, 451, 474, 504, 522, 542, 573, 753, 759, 770, 787, 804, 837, 857, 899], "ζ = 1/2": [79, 90, 90, 115, 118, 132, 144, 152, 161, 173, 180, 199, 202, 224, 240, 244, 260, 304, 307, 317, 328, 332, 353, 417, 427, 448, 472, 497, 530, 531, 576, 751, 761, 772, 788, 801, 842, 852, 904]}, "(0, 0, ζ)": {"ζ = 0": [0, 0, 0, 102, 113, 124, 159, 160, 170, 184, 186, 200, 213, 239, 245, 249, 259, 280, 295, 315, 340, 341, 376, 409, 411, 450, 483, 509, 521, 524, 569, 755, 756, 787, 801, 818, 829, 863, 867], "ζ = 1/4*": [28, 41, 68, 101, 112, 115, 155, 168, 177, 184, 190, 197, 213, 233, 240, 243, 249, 286, 296, 319, 335, 341, 372, 414, 416, 450, 472, 516, 522, 525, 571, 756, 756, 785, 806, 817, 830, 861, 872], "ζ = 1/2": [46, 69, 83, 96, 105, 126, 152, 170, 176, 186, 193, 200, 215, 218, 236, 237, 244, 287, 295, 329, 333, 337, 367, 416, 423, 451, 461, 521, 523, 526, 572, 755, 756, 784, 812, 814, 830, 860, 875]}}, "density_of_states": {"bin_width_cm-1": 50, "percent_of_modes": [1, 6, 11, 13, 11, 6, 9, 3, 6, 4, 7, 3, 0, 0, 0, 10, 5, 5, 0]}, "mean_frequency_cm-1": 387, "mean_frequency_by_element_cm-1": {"Cu": 207, "Co": 201, "As": 327, "O": 471}, "debye_temperature_of_the_mean_frequency_K": 743, "widest_gap_cm-1": 166, "branch_groups": [{"branches": 23, "range_cm-1": [0, 376], "kinetic_energy_percent": {"O": 44, "Co": 25, "As": 19, "Cu": 12}}, {"branches": 8, "range_cm-1": [395, 585], "kinetic_energy_percent": {"O": 88}}, {"branches": 8, "range_cm-1": [751, 904], "kinetic_energy_percent": {"O": 86, "As": 14}}], "zero_point_energy_meV_per_atom": 72.0, "vibrational_free_energy_meV_per_atom": {"50 K": 72, "100 K": 70, "200 K": 61, "298 K": 44, "600 K": -41, "1000 K": -208}, "vibrational_entropy_J_per_K_mol_atoms": {"50 K": 1.3, "100 K": 5.0, "200 K": 12.8, "298 K": 19.4, "600 K": 34.0, "1000 K": 45.9}, "isochoric_heat_capacity_J_per_K_mol_atoms": {"50 K": 3.0, "100 K": 8.1, "200 K": 14.6, "298 K": 18.3, "600 K": 22.7, "1000 K": 24.1}, "isochoric_specific_heat_at_298_K_J_per_g_K": 0.519, "mean_on_site_force_constant_N_per_m": {"Cu": 220, "Co": 175, "As": 756, "O": 268}, "rms_displacement_along_one_axis_at_298_K_Å": {"Cu": 0.086, "Co": 0.087, "As": 0.075, "O": 0.097}, "rms_displacement_along_one_axis_at_0_K_Å": {"Cu": 0.042, "Co": 0.043, "As": 0.035, "O": 0.058}, "rms_displacement_by_axis_at_298_K_Å": {"Cu": {"a": 0.071, "b": 0.083, "c": 0.103}, "Co": {"a": 0.092, "b": 0.089, "c": 0.085}, "As": {"a": 0.068, "b": 0.077, "c": 0.079}, "O": {"a": 0.094, "b": 0.098, "c": 0.106}}}, "structure": {"cell": {"a": 5.038, "b": 5.325, "c": 6.673, "alpha": 70.48, "beta": 86.47, "gamma": 68.42}, "sites": [["Cu", "1a", 0, 0, 0], ["Co", "2i", 0.2774, 0.2358, 0.3226], ["As", "2i", 0.3655, 0.3575, 0.7837], ["O", "2i", 0.1402, 0.6907, 0.6595], ["O", "2i", 0.2336, 0.2054, 0.0147], ["O", "2i", 0.3108, 0.6323, 0.1629], ["O", "2i", 0.405, 0.1521, 0.6281]], "relaxed_in": "r²SCAN+U (U = 2.3 eV on Co)", "starting_structure": "a calculated one from the Open Quantum Materials Database"}, "ground_state": {"method": "r²SCAN+U", "program": "dft", "energy_above_hull_meV_per_atom": 0, "magnetic_order": "antiferromagnetic"}, "notes_on_the_results": {"notes": ["The zone's boundary is listed only where a wave doubles the cell. The softest mode there has 31% of its kinetic energy on As, 29% on Co, 24% on O and 17% on Cu.", "The forces are those of its calculated antiferromagnetic order at 0 K.", "The remaining notes are on the crystal's structure and ground state.", "The crystal has moments on Cu, which has no U, and in our tests on such compounds the gap in r²SCAN+U was typically a third of HSE06's."]}, "run_times": {"this_property": ["r²SCAN+U single point, 190 runs (spin-polarised): from 28 s (26 atoms, 72 k-points) to 1.7 min (52 atoms, 36 k-points) on 16 vCPUs (AMD EPYC), summing to 3.2 h.", "PBEsol+U single point, 3 runs (26 atoms, spin-polarised): from 10 s (32 k-points) to 32 s (160 k-points) on 16 vCPUs (AMD EPYC), summing to 52 s.", "PBEsol+U search for the lowest filling of the orbitals (26 atoms, 9 k-points, spin-polarised, light settings): 76 s on 4 vCPUs (AMD EPYC).", "PBEsol+U relaxation (26 atoms, 32 k-points, spin-polarised, 6 steps): 19 s on 16 vCPUs (AMD EPYC).", "PBEsol+U single point with band energies, 3 runs (26 atoms, 160 k-points, spin-polarised): from 27 s (bands at 15 k-points) to 47 s (bands at 131 k-points) on 16 vCPUs (AMD EPYC), summing to 1.8 min.", "PBEsol+U DFPT permittivity and Born charges with their ground state (26 atoms, 72 k-points, 480-point k-mesh for the field's response in a reduced basis, spin-polarised): 18 min on 32 vCPUs (Intel Xeon).", "phonopy, phonon spectrum and thermal properties from given force constants (13 atoms): 18 s on 4 vCPUs (Intel Xeon).", "phonopy, phonon density of states from given force constants (13 atoms): 8 s on 4 vCPUs (Intel Xeon).", "phonopy, phonon dispersion from given force constants (13 atoms): 2 s on 4 vCPUs (Intel Xeon).", "Together these used 62 vCPU-hours."]}}